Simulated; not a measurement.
{"film": "amorphous silicon oxycarbide with 9% C and no H", "gas": "N₂", "method": "Plane-wave PAW DFT in VASP 6.6.1, at Γ, in fixed periodic cells with one neutral molecule or atom of the gas. The learned potential PET-MAD-S 1.6, with D3, proposed the sites and paths, and chose the optimiser's steps. Any structure here was then relaxed on r²SCAN+rVV10's own forces, with a cutoff of 400 eV and VASP's standard PAW datasets for most non-metals. Those settings also gave the vibrations, and leave multiple bonds such as N₂'s about 1% too long. Energies are single points at those structures, with more accurate datasets and a cutoff of 600 eV, in r²SCAN+rVV10, rev-vdW-DF2, PBE0-D3(BJ) and r²SCAN. The last lacks long-range dispersion, and any of them may prefer another site or path than the first's. Spin is assumed to be absent. Energies have no zero-point or thermal term, unless they say so.", "cells": "The film is modelled by 5 periodic cells, with no surface, which were chosen from 12 for a low energy and a wide gap. Each was built from chosen groups, with no dangling bond, by Wooten, Winer and Weaire's bond switching on our own rough springs, at a chosen 2.3 g/cm³, so its chemistry is assumed, and a deposited film has more defects. The learned potential PET-MAD-S 1.6 then relaxed each, with or without a brief anneal, and kept whichever of 50 or more local disturbances lowered it, and r²SCAN+rVV10 relaxed it to zero stress. This case tried 5 of them, with their atoms relaxed again in VASP.", "check_against_measurements": "This case has no verdict of its own. r²SCAN+rVV10's medians, with zero-point energy, were compared with measurements by marks that were set beforehand. For He, Ne, H₂, O₂, Ar and N₂ in plain, melt-quenched amorphous SiO₂ they're 0.07 eV from silica glass's heats of solution on average, and five bind too strongly. That passes the mark of 0.1 eV, but is 64% of their mean size, so it shows little more than that they're small. SiO₂ of ordinary density that was built by bond switching does the same.", "known_errors": "These are in r²SCAN+rVV10, with percentages of the values' mean size. A case's cells scatter by 0.12 eV (33%) on average, as a standard deviation, so a median of five is itself rough. In cells of 22 films, nearly all of light elements, eight k-points, relaxing at the final settings, or single points in a second code (our DFT code) each moved the value by at most 0.006 eV (under 2%) on average, as did eight copies of the cell with one molecule, in the learned potential. A harder search from another seed found a site more than 0.05 eV lower in 1 of 30 cells, by 0.38 eV (57% of that one).", "film_alone": {"atoms_in_a_cell": {"Si": 42, "C": 10, "O": 64}, "density_g_per_cm3": 2.39, "median_gap_at_Γ_eV": {"r²SCAN+rVV10": 5.06, "rev-vdW-DF2": 4.44, "PBE0-D3(BJ)": 6.71, "r²SCAN": 5.12}}, "definitions": "A cell's energy of solution is that of moving one molecule or atom from the vacuum to the lowest site found in that cell, and is negative where it binds. The gas has to stay whole, with no new covalent bond, though it may bind to a metal's ion, and H₂O, NH₃, HF and H₂ to any cation. The potential relaxed it from dozens of starts in each cell, and r²SCAN+rVV10 from the lowest few of those. A real film also has rare sites that cells so small lack, which could hold the first of a gas more tightly. The gas's vibrations are harmonic, with the film held. One whose force constant is negative or under 0.05 eV/Å² is listed as soft, and is raised to that wherever it's used. The film's strain energy is that of its atoms as they stand, with the gas taken away, minus the relaxed film's. Two of the film's atoms count as bonded up to 0.33 Å beyond their covalent radii's sum, but not a metal to a metal, Si or Ge, nor two cations that only share an edge. A bond is listed as broken or made only if their distance also changes by more than 0.5 Å.", "cells_with_a_value": 5, "doubts": ["Some of these results are doubtful; see the notes after them."], "free_gas_in_r²SCAN+rVV10": {"bonds_Å": [1.111], "wavenumbers_per_cm": [2500]}, "median_energy_of_solution_eV": {"r²SCAN+rVV10": -0.29, "rev-vdW-DF2": -0.29, "PBE0-D3(BJ)": -0.3, "r²SCAN": -0.09}, "methods_with_dispersion_agree": {"on_the_sign": true, "spread_eV": 0.01, "as_a_percent_of_r²SCAN+rVV10's": 3}, "r²SCAN+rVV10's_median_with_the_gas's_zero-point_energy_eV": -0.27, "by_cell": {"cell 1": {"energy_above_the_free_gas_eV": {"r²SCAN+rVV10": -0.32, "rev-vdW-DF2": -0.32, "PBE0-D3(BJ)": -0.33, "r²SCAN": -0.09}, "r²SCAN+rVV10": {"zero-point_energy_above_the_free_gas's_eV": 0.02, "gas's_wavenumbers_per_cm": ["soft", 50, 60, 80, 100, 2490], "gas's_bonds_Å": [1.112], "nearest_contacts_Å": "N···O 3.27, N···O 3.28, N···O 3.29, N···O 3.30, N···O 3.32, N···O 3.36", "gas's_Bader_charge": 0.0, "from_its_centre_to_the_untouched_film's_nearest_atom_Å": 3.45, "film's_largest_move_Å": "O 0.01", "film's_strain_energy_eV": 0.0, "film's_bonds_changed": "none", "gas's_atoms_from_its_centre_Å": "N 0.12 0.32 0.44; N -0.12 -0.32 -0.44", "film's_atoms_within_4_Å_of_that_centre": "O 2.41 -1.63 1.86; O 2.40 -0.20 -2.56; O -3.00 0.25 -1.94; O 0.03 3.51 -0.74; O -3.03 1.99 0.12; O -1.58 0.68 3.21; O 2.68 1.00 2.37; O 3.74 0.54 -0.38; O 1.65 3.19 1.29; O 0.94 -0.36 3.69; Si 2.48 -0.48 3.03; O -0.87 -3.86 -0.41"}}, "cell 2": {"energy_above_the_free_gas_eV": {"r²SCAN+rVV10": -0.28, "rev-vdW-DF2": -0.28, "PBE0-D3(BJ)": -0.29, "r²SCAN": -0.07}, "r²SCAN+rVV10": {"zero-point_energy_above_the_free_gas's_eV": 0.02, "gas's_wavenumbers_per_cm": ["soft", 40, 40, 60, 120, 2490], "gas's_bonds_Å": [1.112], "nearest_contacts_Å": "N···O 3.07, N···O 3.08, N···O 3.26, N···O 3.37, N···O 3.42, N···O 3.56", "gas's_Bader_charge": -0.01, "from_its_centre_to_the_untouched_film's_nearest_atom_Å": 3.27, "film's_largest_move_Å": "O 0.02", "film's_strain_energy_eV": 0.0, "film's_bonds_changed": "none", "gas's_atoms_from_its_centre_Å": "N -0.40 -0.08 -0.37; N 0.40 0.08 0.37", "film's_atoms_within_4_Å_of_that_centre": "O 0.48 -2.41 -2.18; O -1.45 2.57 -1.52; O -1.32 -3.06 0.58; O 1.23 -3.38 0.23; O -1.10 0.38 3.43; O 2.23 -0.09 -2.92; Si 1.62 -3.22 -1.35; O -3.45 -1.05 -1.43; Si -1.25 2.08 -3.09; O 0.33 1.77 -3.55; O -3.85 0.02 1.06"}}, "cell 3": {"energy_above_the_free_gas_eV": {"r²SCAN+rVV10": -0.29, "rev-vdW-DF2": -0.29, "PBE0-D3(BJ)": -0.3, "r²SCAN": -0.08}, "r²SCAN+rVV10": {"zero-point_energy_above_the_free_gas's_eV": 0.02, "gas's_wavenumbers_per_cm": ["soft", 50, 60, 60, 90, 2490], "gas's_bonds_Å": [1.112], "nearest_contacts_Å": "N···O 3.20, N···O 3.27, N···O 3.31, N···O 3.33, N···O 3.35, N···O 3.46", "gas's_Bader_charge": 0.0, "from_its_centre_to_the_untouched_film's_nearest_atom_Å": 3.24, "film's_largest_move_Å": "O 0.02", "film's_strain_energy_eV": 0.0, "film's_bonds_changed": "none", "gas's_atoms_from_its_centre_Å": "N 0.41 -0.25 -0.29; N -0.41 0.25 0.29", "film's_atoms_within_4_Å_of_that_centre": "O -0.18 -2.40 2.18; O 0.74 2.36 2.40; O 2.96 -0.37 1.86; O 2.60 2.31 0.50; O 1.48 2.70 -1.88; O -0.79 -3.56 0.08; O -0.69 -0.38 3.56; O -3.59 -0.62 0.38; O -2.39 -2.48 -1.57; O -3.26 1.98 1.19"}}, "cell 4": {"energy_above_the_free_gas_eV": {"r²SCAN+rVV10": -0.29, "rev-vdW-DF2": -0.29, "PBE0-D3(BJ)": -0.3, "r²SCAN": -0.09}, "r²SCAN+rVV10": {"zero-point_energy_above_the_free_gas's_eV": 0.02, "gas's_wavenumbers_per_cm": ["soft", 40, 50, 60, 120, 2500], "gas's_bonds_Å": [1.112], "nearest_contacts_Å": "N···O 3.04, N···O 3.22, N···O 3.36, N···O 3.42, N···O 3.61, N···Si 3.65", "gas's_Bader_charge": -0.01, "from_its_centre_to_the_untouched_film's_nearest_atom_Å": 3.22, "film's_largest_move_Å": "O 0.02", "film's_strain_energy_eV": 0.0, "film's_bonds_changed": "none", "gas's_atoms_from_its_centre_Å": "N 0.36 -0.31 0.28; N -0.36 0.31 -0.28", "film's_atoms_within_4_Å_of_that_centre": "O -1.07 -2.94 0.85; O 2.88 0.79 -1.38; O 0.69 -1.84 -2.76; O 0.32 0.85 3.44; O 0.75 -3.67 -1.01; Si 3.57 -0.72 -1.40; O 2.88 -2.14 -1.69"}}, "cell 5": {"energy_above_the_free_gas_eV": {"r²SCAN+rVV10": -0.31, "rev-vdW-DF2": -0.31, "PBE0-D3(BJ)": -0.32, "r²SCAN": -0.09}, "r²SCAN+rVV10": {"zero-point_energy_above_the_free_gas's_eV": 0.02, "gas's_wavenumbers_per_cm": ["soft", 50, 60, 70, 80, 2490], "gas's_bonds_Å": [1.112], "nearest_contacts_Å": "N···O 3.16, N···O 3.32, N···O 3.36, N···O 3.40, N···O 3.40, N···O 3.42", "gas's_Bader_charge": -0.01, "from_its_centre_to_the_untouched_film's_nearest_atom_Å": 3.26, "film's_largest_move_Å": "O 0.07", "film's_strain_energy_eV": 0.0, "film's_bonds_changed": "none", "gas's_atoms_from_its_centre_Å": "N 0.44 -0.32 -0.10; N -0.44 0.32 0.10", "film's_atoms_within_4_Å_of_that_centre": "O -2.07 -1.79 1.80; O 1.68 1.99 2.03; O 0.94 3.41 -0.15; O 0.97 -1.94 -3.00; O 0.42 -3.63 -0.99; O -0.37 1.51 3.54; Si 1.25 1.27 3.43; O 2.04 -0.15 3.28; O -3.61 -1.37 -0.35; Si 1.16 3.41 1.47; Si -3.50 -1.17 1.25; O 3.76 -0.99 -0.43; O -3.56 0.38 1.68"}}}, "notes_on_the_results": {"doubts": ["The gas broke up or bonded to the film in 20 of the learned potential's 772 relaxations to a site. Those runs are left out. Many starts force it into tight places, so that share isn't a likelihood. Such a reaction could hold it more tightly, or carry it through in another form."]}, "run_times": ["r²SCAN+rVV10 relaxation and vibrations of the free gas, in VASP (2 atoms): 443 s on 16 vCPUs (Intel Xeon).", "single points in r²SCAN+rVV10, then rev-vdW-DF2, then r²SCAN, then PBE0-D3(BJ), in VASP, 16 runs (2 to 118 atoms): 156 to 2,131 s each on 16 vCPUs (AMD EPYC, Intel Xeon).", "r²SCAN+rVV10 relaxation of the film alone, in VASP, 6 runs (116 atoms): 166 to 425 s each on 16 vCPUs (AMD EPYC, Intel Xeon).", "the search for sites and paths with the learned potential PET-MAD-S 1.6, 5 runs (118 atoms): 2,603 to 4,522 s each on 16 vCPUs (AMD EPYC).", "r²SCAN+rVV10 relaxation of the gas at a site, in VASP, 20 runs (118 atoms): 249 to 1,422 s each on 16 vCPUs (AMD EPYC, Intel Xeon).", "r²SCAN+rVV10 search for the saddle at a top, in VASP, 8 runs (118 atoms): 460 to 2,534 s each on 16 vCPUs (AMD EPYC, Intel Xeon).", "r²SCAN+rVV10 relaxations from both sides of the highest top, in VASP, 5 runs (118 atoms): 1,768 to 2,551 s each on 16 vCPUs (AMD EPYC, Intel Xeon).", "single points in r²SCAN+rVV10, in VASP, 10 runs (116 atoms): 256 to 457 s each on 16 vCPUs (AMD EPYC, Intel Xeon).", "r²SCAN+rVV10 vibrations of the gas in the held film, in VASP, 10 runs (118 atoms): 751 to 1,335 s each on 16 vCPUs (AMD EPYC, Intel Xeon)."]}